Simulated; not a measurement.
{"material": "amorphous SiO₂/largely crystalline HfO₂ with an oxide layer of 50% Al and 50% In", "family": "dipole layers between amorphous silica and largely crystalline hafnia", "design": {"dopant": "Al", "codopant": "In", "share": 50}, "added_cations_1e14_per_cm2": {"Al": 3.63, "In": 3.63}, "method": "Learned potentials made this structure. NEP89 quenched the two films, and PET-MAD relaxed them, and then, with every mass set to 25 u, melted the middle of the stack at 5000 K, held it at 3200 K for 4.5 ps, cooled it to 1400 K in 9 ps and then to 100 K, and relaxed it. r²SCAN at 500 eV (PAW, Γ point, dipole correction) then relaxed it for up to 12 steps, towards 0.12 eV/Å. Atoms tagged 0 stayed where the potentials put them, and those tagged 2 moved as one body. The undoped stacks' and crystalline oxides' values were calculated beforehand in the DFT code, with the same PAW files. A threshold shift is the vacuum step of a blank, which is the same stack with a layer of HfO₂, less this stack's.", "check_against_measurements": "This method missed its check: for six elements, differences between mean shifts were 0.32 V off, where 0.25 was allowed and predicting no change gives 0.44. That supports a large change's direction, and not its size. The other quantities are unchecked. Measured with Al alone, in other stacks: +40 mV for each 10¹⁴/cm² (Suarez-Segovia et al., IEEE Electron Device Letters), and +0.12 V for 0.56 nm of its oxide (Zheng et al., IEEE Transactions on Electron Devices, 2022). No measured shift was compared for In.", "limits": "There is no silicon channel, gate metal or fixed charge, and the layer was put at the interface by hand. The potentials have no explicit long-range electrostatics. PET-MAD's energies favour large dipoles more than r²SCAN's do, so it probably exaggerates differences between layers. The slab's free faces can set its gap. The melt's height is fixed by an assumed volume for each oxide, which the added thickness mostly repeats.", "note": "This is one small glass. Its step scatters from glass to glass by 0.6 to 1.2 V, depending on the layer, so only the mean of many is a prediction. A state's shares are as the DFT code divides it among the atoms, and another division would give other shares.", "zero_of_the_shifts": "The blank only adds HfO₂ to HfO₂, which should shift nothing, yet its vacuum step lies 0.26 ± 0.05 V from that of the stack with no layer, for an unknown cause. So the zero of these shifts is unsure by about that much, and those from the blank were mostly more negative than the measured ones.", "threshold_shift_of_all_cells_V": {"mean": 0.037, "standard_error": 0.075, "cells": 128, "mean_from_the_stack_with_no_layer": 0.302}, "r2SCAN": {"vacuum_step_hafnia_less_silica_eV": -1.703, "slab_gap_eV": 3.357, "highest_filled_state_shares": {"O": 0.95, "Si": 0.0, "Hf": 0.05, "In": 0.0, "Al": 0.0}, "lowest_empty_state_shares": {"O": 0.55, "Si": 0.02, "Hf": 0.05, "In": 0.34, "Al": 0.03}, "threshold_shift_V": -0.122, "largest_force_left_eV_per_angstrom": 0.054, "dopants": {"Al": {"effective_coordination_number": 3.93, "oxygen_bond_angstrom": 1.781, "share_of_its_oxygens_on_Si": 0.38, "share_of_its_oxygens_on_Hf": 0.38}, "In": {"effective_coordination_number": 4.63, "oxygen_bond_angstrom": 2.123, "share_of_its_oxygens_on_Si": 0.25, "share_of_its_oxygens_on_Hf": 0.56}}, "Si_O_Si_bridges": 41, "oxygens_on_one_Si": 15, "O_O_bonds": 0}, "structure_from_the_learned_potentials": {"cell_angstrom": [10.5, 10.5, 29.0], "elements": "O Si O O O O O O Si Si O O O Si O O O Si O O Si O O O Si Si O Si Si Si Si O O O O O O Si Si O Si O Si O O O O O Si Si O O O Si O O O Si O O Si O Si O O Si Si O O O O O Hf O O O Hf O O O O O O O O O Hf O Hf O O O O O O O Hf O O O O O Hf O Hf O O O Hf O Hf Hf Hf O O O Hf O Hf Hf O O O Hf Hf O Hf O Hf O O Hf O O O Hf O Hf Hf Hf O Hf O O In O O O O O In O Al O In Al O Al In O O Al O O", "tags": "11000011000111110101000110110001100010001001010111000100100101010110100021211122221122221212212211122111121222221212111121122122212211111212211111111111111111111111", "positions_angstrom": [[8.32, 4.751, 12.942], [0.77, 1.128, 9.492], [7.84, 9.416, 5.891], [8.157, 5.403, 7.68], [1.144, 0.239, 6.137], [3.814, 4.537, 5.878], [6.145, 8.713, 10.484], [6.443, 0.862, 10.028], [5.002, 1.686, 6.413], [2.759, 5.348, 6.84], [5.724, 2.92, 5.667], [5.682, 2.18, 12.808], [4.088, 10.039, 9.902], [3.051, 0.043, 11.061], [7.59, 7.135, 11.623], [7.457, 0.49, 14.377], [7.448, 3.324, 9.188], [9.437, 5.075, 11.794], [1.737, 1.59, 8.259], [2.899, 9.644, 12.403], [8.158, 5.497, 6.052], [0.932, 2.723, 5.939], [3.029, 6.828, 6.259], [9.154, 4.91, 10.179], [9.044, 7.896, 11.728], [9.995, 9.21, 8.943], [9.636, 8.566, 10.374], [0.185, 2.41, 12.136], [6.322, 9.556, 6.457], [4.019, 7.942, 6.875], [8.679, 4.283, 8.73], [5.515, 6.034, 10.164], [10.014, 6.605, 12.057], [1.177, 5.092, 6.739], [6.14, 9.698, 8.074], [0.122, 8.522, 5.894], [5.24, 1.101, 15.626], [4.744, 5.787, 8.737], [5.435, 4.437, 6.122], [9.903, 0.354, 8.992], [6.016, 7.258, 11.17], [5.652, 0.36, 5.796], [0.051, 3.935, 6.517], [3.668, 3.875, 12.462], [9.838, 3.474, 7.912], [5.188, 3.158, 10.339], [8.956, 8.503, 7.93], [1.577, 0.048, 10.397], [4.065, 2.024, 16.417], [6.17, 2.332, 9.347], [4.578, 7.365, 8.311], [5.369, 8.294, 6.043], [9.338, 4.465, 5.563], [4.313, 7.349, 13.911], [8.583, 6.984, 5.652], [2.973, 9.179, 6.784], [0.442, 2.314, 10.521], [1.333, 9.26, 6.741], [5.412, 1.902, 7.958], [3.522, 1.519, 11.451], [9.041, 8.372, 6.308], [4.777, 8.694, 14.664], [1.845, 1.586, 6.64], [9.392, 1.527, 12.51], [5.596, 4.886, 7.684], [4.57, 2.71, 11.781], [5.689, 9.968, 9.603], [3.397, 1.702, 6.23], [1.379, 2.057, 13.188], [3.217, 5.222, 8.423], [0.969, 8.95, 8.298], [6.674, 5.241, 5.423], [6.512, 7.659, 23.151], [1.323, 5.82, 19.308], [10.468, 5.921, 23.524], [2.434, 1.961, 15.842], [2.737, 9.616, 18.148], [0.774, 8.185, 15.428], [2.41, 9.417, 23.571], [5.215, 9.408, 23.52], [2.728, 4.162, 21.747], [0.009, 4.172, 21.561], [7.008, 7.36, 18.97], [9.391, 2.351, 19.99], [2.41, 5.911, 23.565], [7.984, 0.662, 21.76], [6.51, 0.66, 23.147], [7.656, 9.413, 23.577], [5.006, 4.22, 19.293], [0.015, 0.664, 21.564], [8.195, 8.846, 16.247], [10.46, 2.424, 23.515], [2.734, 0.662, 21.756], [5.783, 9.328, 17.783], [5.265, 7.654, 21.562], [7.987, 7.667, 21.766], [4.947, 7.477, 18.868], [9.295, 5.967, 19.972], [7.555, 5.516, 16.304], [5.258, 4.158, 21.555], [2.404, 2.416, 23.566], [9.49, 4.225, 17.986], [5.145, 0.679, 19.349], [4.106, 9.448, 19.795], [5.555, 4.74, 15.984], [0.017, 7.678, 21.571], [4.139, 5.916, 19.948], [7.981, 4.168, 21.754], [3.848, 5.911, 22.038], [7.651, 2.413, 23.566], [9.099, 5.917, 22.05], [1.261, 4.165, 23.144], [0.409, 1.443, 16.044], [5.264, 0.655, 21.56], [9.665, 7.303, 17.77], [5.213, 5.904, 23.516], [0.273, 7.452, 19.507], [3.849, 0.835, 17.725], [8.728, 4.498, 14.872], [0.323, 4.076, 19.496], [5.209, 2.412, 23.513], [10.481, 0.118, 14.627], [3.366, 7.872, 17.677], [1.266, 7.667, 23.154], [1.261, 0.666, 23.149], [5.246, 5.745, 17.735], [3.85, 9.412, 22.043], [7.656, 5.91, 23.575], [9.094, 2.417, 22.041], [1.293, 2.384, 19.149], [10.466, 9.425, 23.535], [3.845, 2.412, 22.036], [4.307, 2.414, 19.931], [1.347, 9.248, 19.544], [9.284, 9.491, 19.775], [2.588, 3.433, 14.043], [1.146, 0.092, 17.446], [6.506, 4.161, 23.143], [0.156, 0.696, 19.304], [9.103, 9.417, 22.055], [2.735, 7.664, 21.759], [8.086, 5.818, 18.276], [4.287, 3.281, 15.158], [9.922, 3.022, 15.38], [7.833, 9.293, 18.334], [1.742, 4.949, 14.834], [6.979, 4.179, 19.006], [2.624, 7.358, 13.891], [9.857, 6.252, 15.072], [4.818, 6.036, 14.746], [6.25, 9.64, 15.66], [4.99, 7.253, 12.421], [9.61, 7.772, 16.032], [6.971, 3.359, 15.172], [1.557, 9.358, 13.839], [8.993, 0.176, 13.532], [9.158, 9.02, 12.893], [1.187, 6.553, 14.729], [8.153, 2.56, 18.326], [9.504, 1.169, 17.581], [6.982, 0.929, 18.783], [6.314, 1.894, 14.371], [4.767, 3.198, 17.448], [0.11, 4.049, 12.279]]}, "structure_after_r2SCAN": {"cell_angstrom": [10.5, 10.5, 29.0], "elements": "O Si O O O O O O Si Si O O O Si O O O Si O O Si O O O Si Si O Si Si Si Si O O O O O O Si Si O Si O Si O O O O O Si Si O O O Si O O O Si O O Si O Si O O Si Si O O O O O Hf O O O Hf O O O O O O O O O Hf O Hf O O O O O O O Hf O O O O O Hf O Hf O O O Hf O Hf Hf Hf O O O Hf O Hf Hf O O O Hf Hf O Hf O Hf O O Hf O O O Hf O Hf Hf Hf O Hf O O In O O O O O In O Al O In Al O Al In O O Al O O", "tags": "11000011000111110101000110110001100010001001010111000100100101010110100021211122221122221212212211122111121222221212111121122122212211111212211111111111111111111111", "positions_angstrom": [[8.257, 4.709, 12.812], [0.768, 1.149, 9.479], [7.84, 9.416, 5.891], [8.157, 5.403, 7.68], [1.144, 0.239, 6.137], [3.814, 4.537, 5.878], [6.157, 8.741, 10.485], [6.476, 0.876, 10.016], [5.002, 1.686, 6.413], [2.759, 5.348, 6.84], [5.724, 2.92, 5.667], [5.904, 2.35, 12.598], [4.103, 10.106, 9.824], [3.106, 0.051, 11.032], [7.643, 7.056, 11.455], [7.496, 0.38, 14.104], [7.448, 3.324, 9.188], [9.435, 5.032, 11.739], [1.737, 1.59, 8.259], [2.979, 9.519, 12.266], [8.158, 5.497, 6.052], [0.932, 2.723, 5.939], [3.029, 6.828, 6.259], [9.207, 4.885, 10.14], [9.079, 7.802, 11.644], [9.995, 9.21, 8.943], [9.708, 8.549, 10.363], [0.192, 2.368, 12.072], [6.322, 9.556, 6.457], [4.019, 7.942, 6.875], [8.679, 4.283, 8.73], [5.542, 6.015, 10.132], [10.058, 6.533, 11.967], [1.177, 5.092, 6.739], [6.14, 9.698, 8.074], [0.122, 8.522, 5.894], [5.337, 0.966, 15.309], [4.744, 5.787, 8.737], [5.435, 4.437, 6.122], [9.903, 0.354, 8.992], [6.064, 7.247, 11.086], [5.652, 0.36, 5.796], [0.051, 3.935, 6.517], [3.695, 3.909, 12.306], [9.838, 3.474, 7.912], [5.113, 3.163, 10.2], [8.956, 8.503, 7.93], [1.605, 0.132, 10.427], [4.182, 1.887, 16.095], [6.18, 2.331, 9.315], [4.578, 7.365, 8.311], [5.369, 8.294, 6.043], [9.338, 4.465, 5.563], [4.32, 7.243, 13.78], [8.583, 6.984, 5.652], [2.973, 9.179, 6.784], [0.451, 2.384, 10.459], [1.333, 9.26, 6.741], [5.412, 1.902, 7.958], [3.664, 1.45, 11.587], [9.041, 8.372, 6.308], [4.63, 8.615, 14.576], [1.845, 1.586, 6.64], [9.42, 1.432, 12.355], [5.596, 4.886, 7.684], [4.644, 2.748, 11.691], [5.707, 9.992, 9.59], [3.397, 1.702, 6.23], [1.401, 1.999, 13.094], [3.217, 5.222, 8.423], [0.969, 8.95, 8.298], [6.674, 5.241, 5.423], [6.658, 7.439, 22.691], [1.384, 5.639, 18.795], [10.614, 5.701, 23.065], [2.588, 1.871, 15.535], [2.906, 9.37, 17.703], [0.88, 8.026, 15.271], [2.556, 9.197, 23.112], [5.361, 9.188, 23.061], [2.875, 3.942, 21.288], [0.155, 3.952, 21.101], [7.157, 7.311, 18.668], [9.494, 2.156, 19.507], [2.557, 5.691, 23.106], [8.13, 0.442, 21.3], [6.656, 0.44, 22.688], [7.802, 9.193, 23.118], [5.166, 4.002, 18.938], [0.161, 0.444, 21.104], [8.245, 8.702, 15.835], [10.607, 2.204, 23.055], [2.88, 0.442, 21.297], [5.878, 9.2, 17.449], [5.411, 7.434, 21.103], [8.133, 7.447, 21.307], [5.109, 7.321, 18.601], [9.384, 5.729, 19.524], [7.652, 5.484, 15.893], [5.404, 3.938, 21.095], [2.55, 2.196, 23.107], [9.517, 4.109, 17.459], [5.304, 0.455, 18.914], [4.221, 9.238, 19.388], [5.704, 4.608, 15.699], [0.163, 7.458, 21.112], [4.239, 5.692, 19.511], [8.127, 3.948, 21.295], [3.995, 5.691, 21.578], [7.798, 2.193, 23.106], [9.245, 5.697, 21.591], [1.407, 3.945, 22.684], [0.588, 1.287, 15.682], [5.41, 0.435, 21.1], [9.661, 7.144, 17.385], [5.36, 5.684, 23.057], [0.353, 7.271, 19.043], [3.971, 0.673, 17.354], [8.884, 4.356, 14.667], [0.356, 3.929, 18.986], [5.356, 2.192, 23.054], [10.587, -0.062, 14.336], [3.558, 7.608, 17.331], [1.413, 7.447, 22.695], [1.407, 0.446, 22.689], [5.649, 5.602, 17.478], [3.996, 9.192, 21.583], [7.803, 5.69, 23.116], [9.24, 2.197, 21.581], [1.356, 2.254, 18.599], [10.612, 9.205, 23.076], [3.991, 2.192, 21.577], [4.454, 2.188, 19.507], [1.492, 9.016, 19.069], [9.44, 9.3, 19.353], [2.672, 3.37, 13.889], [1.351, -0.074, 17.024], [6.653, 3.941, 22.683], [0.312, 0.516, 18.856], [9.249, 9.197, 21.595], [2.881, 7.444, 21.3], [8.036, 5.669, 17.905], [4.469, 3.142, 14.816], [10.023, 2.82, 15.096], [7.982, 9.183, 17.909], [1.936, 4.82, 14.892], [7.128, 3.913, 18.635], [2.655, 7.148, 13.654], [10.014, 6.088, 14.776], [4.87, 5.949, 14.591], [6.292, 9.514, 15.322], [5.087, 7.233, 12.357], [9.647, 7.619, 15.668], [7.159, 3.156, 15.106], [1.63, 9.144, 13.65], [9.052, 0.053, 13.347], [9.13, 8.869, 12.841], [1.323, 6.379, 14.63], [8.293, 2.371, 17.752], [9.633, 0.887, 17.154], [7.123, 0.775, 18.331], [6.428, 1.825, 14.138], [4.827, 3.102, 17.101], [0.065, 3.998, 12.338]]}, "run_times": ["melt and quench of 2 cells with the learned potential PET-MAD, 64 runs (164 atoms): 1,983 to 5,738 s each on 4 vCPUs (AMD EPYC, Intel Xeon).", "r²SCAN relaxation, 128 runs (164 atoms): 97 to 1,461 s each on 16 vCPUs (AMD EPYC, Intel Xeon).", "HSE06 single point, 4 runs (164 atoms): 412 to 609 s each on 16 vCPUs (AMD EPYC)."]}